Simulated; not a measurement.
{"series": "Crystals of M(C8H9)(C7H7) (C8H9 is C=CCc1ccc[cH-]1; C7H7 is C1=CC=C[CH-]C=C1)", "what_changes": "the metal M, or the crystal's form", "about": "These values are gathered from the members' own records, and the series may have further members that aren't given here. A pair of members is compared in the methods that have both. The methods disagree on it if two put it in opposite orders, each by more than any stated margin, and it's otherwise too close to tell if one is within that margin. Signs are counted likewise. A percentage is null where the mean size is within the margin. Agreement between methods doesn't show that they're right.", "quantities": [{"quantity": "the static energy of sublimation, in kJ/mol", "methods_and_checks": ["Plane-wave PAW DFT in VASP 6.6.1, at 520 eV, without spin–orbit coupling. rev-vdW-DF2 relaxed the crystal, with its cell and in its starting symmetry unless a mode at Γ proved clearly unstable, and the free molecule. r²SCAN-D4, r²SCAN+rVV10 and, in all but the dearest crystals, PBE0-D4 are single points on those structures. The compound is taken to stay this crystal and to evaporate whole: melting, other crystal forms, the loss of a ligand and decomposition weren't calculated, so a value doesn't show that it can be sublimed. In a check against measurements, rev-vdW-DF2 met our marks for enthalpies and temperatures, but missed our mark for changes between like compounds. They're mostly halides, carbonyls, cyclopentadienyls and β-diketonates, with no amide or alkoxide. Some vibrations, single points and gases' shapes were redone after its first scores. On 69 measured crystals the enthalpy's mean error was 13% in rev-vdW-DF2, 13% in r²SCAN-D4, 19% in r²SCAN+rVV10 and 11% in PBE0-D4, with biases of +8%, +3%, +17% and +3%. Part of that is the measurements', as two of one compound differ by 13% on average, in the 39 that have several. In rev-vdW-DF2 the change between 92 like pairs was off by 14 kJ/mol (81% of its mean size), with the right sign in 40 of the 53 changes of 10 kJ/mol or more. On 29, the kelvins at which a measured pressure is reached were off by 8%, 12%, 8% and 12%, in that order of methods, and the pressures by a mean 1.0, 1.6, 1.0 and 1.7 powers of ten. For the 16 metal-organics, hypothetical packings included, log10 of the calculated pressure over the measured one averaged +1.2, +1.9, +0.1 and +2.4, and 9 M(acac)3's entropies of sublimation were 12 to 20% too high, which r²SCAN+rVV10's high enthalpies offset. Hypothetical packings were off by 24% in 25 enthalpies and 15% in 6 temperatures, in rev-vdW-DF2. The worst temperature, ZrBr4's, was off by -44%."], "members": [{"member": "Ti(C8H9)(C7H7) in P2_1/c, hypothetical, packed as its analogue in COD 4070479", "rev-vdW-DF2": 112.0, "r²SCAN-D4": 99.9, "r²SCAN+rVV10": 116.6, "PBE0-D4": 95.6}, {"member": "Zr(C8H9)(C7H7) in P2_1/c, COD 4070479", "rev-vdW-DF2": 112.9, "r²SCAN-D4": 99.6, "r²SCAN+rVV10": 117.9, "PBE0-D4": 95.6}], "agreement": {"margin": 2.0, "all methods": {"on_each_member's_sign": {"agree": 2, "disagree": 0}, "on_each_pair's_order": {"agree": 0, "disagree": 0, "too_close_to_tell": 1}}, "r²SCAN-D4 against rev-vdW-DF2": {"on_each_member's_sign": {"agree": 2, "disagree": 0}, "on_each_pair's_order": {"agree": 0, "disagree": 0, "too_close_to_tell": 1}, "mean_difference": -12.7, "mean_absolute_difference_as_percent_of_the_mean_size": 11.3, "mean_absolute_difference_in_changes_between_members_as_percent_of_their_mean_size": null}, "r²SCAN+rVV10 against rev-vdW-DF2": {"on_each_member's_sign": {"agree": 2, "disagree": 0}, "on_each_pair's_order": {"agree": 0, "disagree": 0, "too_close_to_tell": 1}, "mean_difference": 4.8, "mean_absolute_difference_as_percent_of_the_mean_size": 4.3, "mean_absolute_difference_in_changes_between_members_as_percent_of_their_mean_size": null}, "PBE0-D4 against rev-vdW-DF2": {"on_each_member's_sign": {"agree": 2, "disagree": 0}, "on_each_pair's_order": {"agree": 0, "disagree": 0, "too_close_to_tell": 1}, "mean_difference": -16.9, "mean_absolute_difference_as_percent_of_the_mean_size": 15.0, "mean_absolute_difference_in_changes_between_members_as_percent_of_their_mean_size": null}}}]}